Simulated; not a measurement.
{"formula": "UFeB4", "space_group": "Pbam", "property": "electric field gradients and quadrupole couplings", "method": {"name": "r²SCAN", "program": "dft", "known_error": "In our tests on 74 crystals, none a known magnet or with a U, 83 quadrupole couplings lay typically 10% from the measured ones, but small ones can be far off, and in four salts with nearly degenerate d orbitals Fe's Mössbauer splittings were mostly 1.6 to 3 times too large."}, "notes": ["The gradients are for atoms at rest. Vzz is the tensor's principal value of largest size. A coupling is the size of eQVzz/h, for the isotope's tabulated quadrupole moment Q (Stone, IAEA, INDC(NDS)-0833, 2021). A site's number counts its element's sites in the structure's order.", "Spin–orbit coupling is left out, which can move the gradients at and beside U. In our tests it moved some heavy elements' by next to nothing, and Bi's in Bi₂Se₃ by over half.", "The gradients are those of the magnetic state, whose order, uneven filling of the orbitals or slight distortion can give a site a gradient or an asymmetry that the structure's symmetry forbids. Where it makes a site's atoms differ, the largest is given. An NQR line leaves out the hyperfine field of that order, which would split it.", "The remaining notes are on the crystal's structure and ground state.", "A partly filled 5f shell has several states in r²SCAN, and a calculation can end in one that is up to 0.1 eV per atom above the lowest, with another gap and another ranking of the magnetic orders. In our tests, r²SCAN's volumes for metals with moments on uranium ran from 4% too small to 7% too large.", "DFT can miss strong correlation in the 5f bands of uranium, so the real states at the Fermi level may be quite different.", "r²SCAN can give a metal moments that are too large, or that the real one lacks, and can choose the wrong order."], "caution": "Some of these results are doubtful; see the notes after them.", "structure": {"cell": {"a": 5.886, "b": 11.409, "c": 3.419}, "sites": [["U", "4g", 0.1261, 0.1504, 0], ["Fe", "4g", 0.1319, 0.4115, 0], ["B", "4h", 0.0258, 0.691, 0.5], ["B", "4h", 0.113, 0.5459, 0.5], ["B", "4h", 0.1369, 0.9663, 0.5], ["B", "4h", 0.2176, 0.814, 0.5]], "relaxed_in": "r²SCAN", "starting_structure": "a calculated one from the Materials Project"}, "values": {"sites": {"U": {"Vzz_1e21_V_per_m2": null}, "Fe": {"Vzz_1e21_V_per_m2": 2.18, "asymmetry": 0.53}, "B1": {"Vzz_1e21_V_per_m2": -0.39, "asymmetry": 0.14, "Vzz_axis": "at 12° to its shortest bond (to B)", "isotope": "11B", "quadrupole_coupling_size_MHz": 0.387, "highest_NQR_line_MHz": 0.194}, "B2": {"Vzz_1e21_V_per_m2": 0.78, "asymmetry": 0.52, "Vzz_axis": "along c", "isotope": "11B", "quadrupole_coupling_size_MHz": 0.764, "highest_NQR_line_MHz": 0.399}, "B3": {"Vzz_1e21_V_per_m2": -0.38, "asymmetry": 0.51, "Vzz_axis": "at 13° to its shortest bond (to B)", "isotope": "11B", "quadrupole_coupling_size_MHz": 0.37, "highest_NQR_line_MHz": 0.193}, "B4": {"Vzz_1e21_V_per_m2": -0.13, "asymmetry": 0.29, "Vzz_axis": "at 28° to its shortest bond (to B)", "isotope": "11B", "quadrupole_coupling_size_MHz": 0.129, "highest_NQR_line_MHz": 0.065}}}, "ground_state": {"method": "r²SCAN", "program": "dft", "energy_above_hull_meV_per_atom": 0, "magnetic_order": "ferromagnetic", "kind_of_order_is_decided_in_this_method": false}, "notes_on_the_results": {"notes": ["In 10²¹ V/m², Vzz comes out as −9.1 (asymmetry 0.78) at U. That isn't given as a value, since the f shell may be partly filled, and this calculation can't be relied on for which of its orbitals are filled.", "By Löwdin's projections, B1's p orbital along the axis of Vzz holds 0.84 electrons, and the two across it 0.84 each on average; B2's p orbital along the axis of Vzz holds 0.86 electrons, and the two across it 0.86 each on average; B3's p orbital along the axis of Vzz holds 0.84 electrons, and the two across it 0.84 each on average. These counts move charge from anions to cations, so they compare only between sites with like neighbours, and to about 0.03 electron. In our tests an imbalance of under 0.2 electron followed the gradient poorly.", "At Fe, a coarser mesh of k-points may change the gradient by up to a quarter, or by 0.04 × 10²¹ V/m² where it is small.", "The remaining notes are on the crystal's structure and ground state.", "The ground state's moments on uranium are the spins alone, without the orbital moments that spin–orbit coupling brings. The real moments on uranium, and their order, may be quite different, and in many such metals they vanish.", "The magnetic order is undecided, since the lowest states are too close to rank with confidence."]}, "run_times": {"this_property": ["r²SCAN single point with electric field gradients, 2 runs (24 atoms, spin-polarised): 87 s (360 k-points) and 2.3 min (832 k-points) on 16 vCPUs (AMD EPYC).", "r²SCAN single point (24 atoms, 360 k-points, spin-polarised): 92 s on 16 vCPUs (AMD EPYC).", "Together these used 85 vCPU-minutes."]}}